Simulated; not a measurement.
{"formula": "Y4Ru7Ge6", "space_group": "Im-3m", "property": "relaxed structure and formation energy", "method": {"name": "r²SCAN", "program": "dft", "known_error": "On alloys and other crystals with few anions or none in our tests, it missed measured formation enthalpies by 0.05 eV per atom and volumes by 1.5% on average. Its competing phases and elements may have used any of our builds. Put on one zero, their energies agreed within 0.13 meV per atom in nine of ten, but about one magnetic run in fifty ended in another state."}, "notes": ["A learned potential took the relaxation's first steps, and DFT finished it. No distortion of lower symmetry was looked for, except any that an order of spins or orbitals brings, so the crystal may be unstable against one.", "The hull is built from a list of measured and predicted phases of these elements, in the same method. Most of those were relaxed by a learned potential and then loosely by DFT, which in a few left the potential's cell as it was.", "In our tests the cohesive energies of 22 transition metals missed by 0.4 eV per atom on average, and a compound carries its elements' errors in proportion.", "The states at the Fermi level are averaged over about 0.1 eV.", "A label such as Ru1 counts that element's sites, in the structure's order.", "The formation energy is relative to hcp Y (ferromagnetic in r²SCAN, unlike the real metal; the moments lower that metal by about 40 meV per Y atom), hcp Ru and diamond Ge.", "Our list of phases has no other structure of this formula, so none was compared."], "structure": {"cell": {"a": 8.333}, "sites": [["Y", "8c", 0.25, 0.25, 0.25], ["Ru", "2a", 0, 0, 0], ["Ru", "12d", 0.25, 0, 0.5], ["Ge", "12e", 0.3181, 0, 0]], "relaxed_in": "r²SCAN", "before_relaxation": {"source": "a calculated one from the Alexandria database", "space_group": "Im-3m", "cell": {"a": 8.386}, "sites": [["Y", "8c", 0.25, 0.25, 0.25], ["Ru", "2a", 0, 0, 0], ["Ru", "12d", 0.25, 0, 0.5], ["Ge", "12e", 0.3166, 0, 0]]}}, "values": {"formation_energy_eV_per_atom": -0.649, "energy_above_hull_meV_per_atom": 51, "cohesive_energy_eV_per_atom": 5.58, "band_gap_eV": 0.0, "states_at_fermi_level_per_eV_per_atom": 0.6, "unenhanced_sommerfeld_coefficient_mJ_per_K2_per_mol_of_atoms": 1.42, "density_g_per_cm3": 8.6, "volume_Å3_per_atom": 17.02, "magnetic_order": "none", "dimensions_of_bonding": 3, "is_polar": false, "nearest_neighbours_Å": {"Ru–Ge": 2.58, "Y–Ru": 2.95}, "neighbours": {"Y": "6 Ru at 2.95 Å and 6 Ge at 3.00 Å [distorted cuboctahedron]", "Ru1": "6 Ge at 2.65 Å [octahedron]", "Ru2": "4 Ge at 2.58 Å, 4 Y at 2.95 Å and 4 Ru at 2.95 Å", "Ge": "5 Ru (4 at 2.58 and 1 at 2.65 Å) and 4 Y at 3.00 Å"}, "shortest_distances_of_other_pairs_Å": {"Ge–Ge": 3.03}, "lowest_mixture_of_other_formulas": [{"formula": "YRu2Ge2", "space_group": "I4/mmm", "share_of_atoms": 0.588, "formation_energy_eV_per_atom": -0.705, "structure_is_from": "the Materials Project"}, {"formula": "YRuGe", "space_group": "I4/mmm", "share_of_atoms": 0.353, "formation_energy_eV_per_atom": -0.809, "structure_is_from": "OQMD"}, {"formula": "Ru", "share_of_atoms": 0.059}], "energy_above_that_mixture_meV_per_atom": 51}, "notes_on_the_results": {"notes": ["The relaxed crystal is itself among the listed phases, one built by analogy with a form of Lu₄Ru₇Ge₆.", "No lower state came from starting with parallel or opposed spins."]}, "run_times": {"relaxation_and_ground_state": ["The learned potential PET-MAD, first guess at the structure, which DFT may not use (17 atoms): 13 s on 4 vCPUs (Intel Xeon).", "r²SCAN single point, 9 runs (17 atoms): from 8 s (5×5×5 k-mesh, light settings) to 51 s (5×5×5 k-mesh, spin-polarised, light settings) on 4 vCPUs (Intel Xeon), summing to 3.5 min.", "r²SCAN single point, 3 runs (34 atoms, 54 k-points, spin-polarised, light settings): 14 to 29 s each on 16 vCPUs, summing to 69 s.", "r²SCAN relaxation (17 atoms, 5×5×5 k-mesh, 3 steps): 4 s on 16 vCPUs (Intel Xeon).", "r²SCAN single point with band energies (17 atoms, 6×6×6 k-mesh, bands at 47 k-points): 12 s on 16 vCPUs (Intel Xeon).", "Together these used 38 vCPU-minutes."]}}